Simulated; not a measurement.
{"formula": "MgMnAu4", "space_group": "P4/mmm", "property": "plasma frequency and Fermi velocity", "method": {"name": "r²SCAN", "program": "The DFT code and BoltzTraP2 26.3.1", "known_error": "In our tests on 28 metals, its plasma frequencies missed the measured ones by 13% in the median and were mostly too high, most of all in the magnets Fe and FeSn, at 1.7 and 2.6 times the measured."}, "notes": ["BoltzTraP2 interpolated the bands from 675 irreducible k-points. The sums over the Fermi surface are at 300 K, without spin–orbit coupling. The plasma frequency is Drude's, unscreened. All electrons are taken to have one mean free path λ, which isn't calculated. Correlations that make electrons heavier are left out.", "These are the figures of the magnetic order that is given, and can change much with that order.", "The remaining notes are on the crystal's structure and ground state.", "r²SCAN can give a metal moments that are too large, or that the real one lacks, and can choose the wrong order."], "structure": {"cell": {"a": 3.43, "c": 8.759}, "sites": [["Mg", "1a", 0, 0, 0], ["Mn", "1d", 0.5, 0.5, 0.5], ["Au", "2g", 0, 0, 0.3413], ["Au", "2h", 0.5, 0.5, 0.1633]], "relaxed_in": "r²SCAN", "starting_structure": "a calculated one from the Alexandria database"}, "values": {"plasma_frequency_eV": 5.52, "rms_fermi_velocity_1e5_m_per_s": 7.98, "resistivity_times_mean_free_path_1e-16_ohm_m2": 14.0, "lowest_plasma_frequency_eV": 4.02, "highest_plasma_frequency_eV": 6.14, "resistivity_times_mean_free_path_along_best_axis_1e-16_ohm_m2": 11.4, "resistivity_times_mean_free_path_along_worst_axis_1e-16_ohm_m2": 25.1}, "ground_state": {"method": "r²SCAN", "program": "dft", "energy_above_hull_meV_per_atom": 9, "magnetic_order": "antiferromagnetic"}, "notes_on_the_results": {"notes": ["The plasma frequency is 6.14 eV in the ab plane and 4.02 along c, with a root mean square of 5.52. On their own k-mesh, these sums have 0.32 states per eV and atom at the Fermi level.", "The resistivity times λ is 11.4 × 10⁻¹⁶ Ω m² in the ab plane and 25.1 along c, with a harmonic mean of 14.0."]}, "run_times": {"this_property": ["r²SCAN single point with band energies, 8 runs (12 atoms, 392 k-points, spin-polarised): from 16 s (bands at 56 k-points) to 57 s (bands at 320 k-points) on 16 vCPUs (AMD EPYC), summing to 5.4 min.", "BoltzTraP2, band interpolation and Boltzmann transport, 4 runs (12 atoms, 14 bands): from 21 s (675 irreducible k-points) to 31 s (56 irreducible k-points) on 4 vCPUs, summing to 1.8 min.", "Together these used 94 vCPU-minutes."]}}